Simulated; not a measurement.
{"formula": "LuTaO4", "space_group": "I4_1/a", "property": "point defect", "of": {"defect": "O vacancy"}, "method": {"name": "HSE06 supercell at one k-point, with the atoms held where r²SCAN left them after a search in PBEsol, and corrected for its size", "program": "VASP 6.6.1, with our DFT code for the band gap and the permittivities, and pydefect 0.10.1 for the correction", "known_error": "Seven anion vacancies' levels were 0.5 eV from measured ones on average."}, "notes": ["Charges from +2 to −4 were calculated, in a supercell of 60 atoms whose images lie 9.7 Å apart. There, at one mean-value k-point, away from Γ, VASP relaxed 17 defect structures with PBEsol, and then, with r²SCAN, the best at each charge that the defect held. A relaxation stops, often at its first step in the second functional, once it is predicted to gain under 4 meV more in the first or 8 meV in the second, and that gain is counted. One that runs out of steps may have up to 50 meV left. The size correction (after Kumagai and Oba) uses a static permittivity of 16 to 25 by axis.", "Each charge's spin was chosen at a k-point that splits degenerate levels, and in PBEsol unless another came close there, so a higher one may be the true one.", "In such a compound of Ta, HSE06's gap may be too wide as well as too narrow, and the levels' depths err with it.", "The remaining notes are on the crystal's structure and ground state.", "In a wide-gap oxide of Ti, V, Nb, Ta, Mo or W, the gap in r²SCAN is typically 0 to 15% below the measured edge of absorption, by our tests."], "caution": "Some of these results are doubtful; see the notes after them.", "structure": {"origin_choice": 2, "cell": {"a": 5.134, "c": 10.794}, "sites": [["Lu", "4a", 0, 0.25, 0.125], ["Ta", "4b", 0, 0.25, 0.625], ["O", "16f", 0.1848, 0.0007, 0.2834]], "relaxed_in": "r²SCAN", "starting_structure": "a guess, made by putting other elements into another crystal's structure, and relaxing or resizing it with learned potentials"}, "values": {"host_band_gap_eV": 6.01, "stable_charges": null, "transition_levels": [{"charges": "+2/+1", "above_valence_band_eV": 3.66, "below_conduction_band_eV": 2.35}, {"charges": "+1/0", "above_valence_band_eV": 4.18, "below_conduction_band_eV": 1.82}, {"charges": "0/-2", "above_valence_band_eV": null, "below_conduction_band_eV": null}]}, "ground_state": {"method": "r²SCAN", "program": "our DFT code", "energy_above_hull_meV_per_atom": 14, "magnetic_order": "none"}, "notes_on_the_results": {"notes": ["VASP then ran HSE06 on seven of the defect's structures and on the perfect cell, with the atoms held. Those are the states that were stable in r²SCAN or might become so, and the hybrid hasn't tested any other charge. The valence-band top is the perfect cell's highest level, moved by r²SCAN's step from its k-point to the true top, and the gap of 6.0 eV is HSE06's by our DFT code. These values leave out spin–orbit coupling, which narrows the ground state's gap by 0.05 eV.", "The study in r²SCAN has these doubts. At a charge of −2, but for the move of the conduction-band bottom to HSE06's, electrons are bound hardly more deeply than in the perfect crystal, if at all, and may lie on the host. So that charge isn't counted. A charge more negative than −2 would be unusual for this defect, and isn't counted. Whether a charge more negative than 0 is stable isn't known, since that turns on an energy that this method can't give. The hybrid ran only on its structures, so a level beside a charge of −2 and −3 isn't settled here either.", "As the Fermi level rises through the gap, the defect's charge seems to go from +2 to +1, then 0, then −2, then −3, then −4. (+2/+1) lies 3.66 eV above the valence-band top and 2.35 eV below the conduction-band bottom. (+1/0) lies 4.18 eV above the valence-band top and 1.82 eV below the conduction-band bottom. (0/−2) isn't settled, and came out 5.16 eV above the valence-band top and 0.85 eV below the conduction-band bottom. It takes more than one electron at once, but there the charge −1 lies 0.04 eV higher, so near that a negative U isn't shown. (−2/−3) isn't settled, and came out 5.21 eV above the valence-band top and 0.80 eV below the conduction-band bottom. (−3/−4) isn't settled, and came out 5.43 eV above the valence-band top and 0.58 eV below the conduction-band bottom.", "Counting from the valence-band top, the study from r²SCAN's energies, in the same gap, has (+2/+1) at 3.55 eV; (+1/0) at 4.13 eV; (0/−2) at 5.10 eV; (−2/−3) at 5.19 eV; (−3/−4) at 5.38 eV. Not all of that study's levels are settled.", "At a charge of +2, its nearest Ta (at first 1.88 Å away) moves about 0.3 Å outwards, and its nearest Lu (at first 2.29 Å away) moves about 0.2 Å outwards. At a charge of +1, with one unpaired electron and 73% of the atoms' spin on one Ta, its nearest Ta (at first 1.88 Å away) moves by under 0.05 Å on average, and its nearest Lu (at first 2.29 Å away) moves about 0.1 Å outwards. At a charge of 0, its nearest Ta (at first 1.88 Å away) moves about 0.15 Å inwards, and its nearest Lu (at first 2.29 Å away) moves about 0.05 Å outwards. At a charge of −2, with two unpaired electrons and 58% of the atoms' spin on one Ta, its nearest Ta (at first 1.88 Å away) moves about 0.35 Å inwards, and its nearest Lu (at first 2.29 Å away) moves about 0.05 Å outwards. At a charge of −3, with one unpaired electron and 77% of the atoms' spin on one Ta, its nearest Ta (at first 1.88 Å away) moves about 0.35 Å inwards, and its nearest Lu (at first 2.29 Å away) moves about 0.05 Å outwards.", "At a charge of −3 or −4 the defect has more electrons than its kind usually holds. The extra electrons may be trapped on the host's atoms beside it, and no run shows whether they would be lower if trapped far away.", "The remaining notes are on the crystal's structure and ground state.", "The crystal lies 14 meV per atom above another structure of this formula, one from the Materials Project in space group P2/c."]}, "run_times": {"this_property": ["Our DFT code, r²SCAN single point (12 atoms, 75 k-points): 9 s on 4 vCPUs (Intel Xeon).", "Our DFT code, HSE06 single point with band energies (12 atoms, 32 k-points, bands at 2 k-points): 15 s on 16 vCPUs (AMD EPYC).", "Our DFT code, r²SCAN single point with band energies (12 atoms, 128 k-points, bands at 4 k-points): 12 s on 4 vCPUs (Intel Xeon).", "Our DFT code, r²SCAN DFPT Γ-point phonons, permittivity and Born charges with their ground state (12 atoms, 75 k-points, further k-points of its own for the field's response): 17 s on 16 vCPUs (AMD EPYC).", "pydefect, finite-size charge corrections, 27 runs: 2 to 3 s each on 4 vCPUs, summing to 55 s.", "Its runs, timed or not, include those on the perfect crystal, and the semilocal search for the defect's structures."]}}